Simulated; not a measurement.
{"material": "amorphous Ti₀.₈Ho₀.₂O₁.₉ on Si", "family": "amorphous insulators on silicon, germanium and other cubic channels", "design": {"channel": "Si", "host": "Ti", "guest": "Ho", "share": 0.2, "nitrogen": 0}, "what": "one periodic stack of amorphous Ti₀.₈Ho₀.₂O₁.₉ and Si(001), with two interfaces", "formula": "Ho8Ti32O92Si88", "method": "A stack is periodic, with two abrupt interfaces on Si(001), and has no native oxide, interlayer, hydrogen or fixed charge. The insulator has just enough extra anions to take the electrons of the faces' cut bonds. The insulator was melted and quenched between the faces by the learned potential PET-MAD, with every mass set to 25 u, under restraints that keep the channel whole, its back bonds free of anions, the anions apart and the film unpolarised. Then r²SCAN relaxed it for up to about eight steps at one k-point, with the channel's inner planes held, and lined up the two sides by the potentials at their atoms. The insulator's edges are medians over 6 cells of the glass alone, which PET-MAD quenched and r²SCAN relaxed. They are from PBE0 with 1/ε∞ of exact exchange, in one snapshot of PET-MAD's zero-point and 300 K vibrations. The channel's edges are HSE06's at r²SCAN's lattice, with the valence edge raised as spin–orbit coupling raises r²SCAN's. The code is our DFT code, but for the channel's lattice and spin–orbit shift and the glass's ε∞, which are VASP's.", "check_against_measurements": {"summary": "This method failed its check, against internal photoemission from one group on 12 channels and photoemission from seven groups on silicon. Between channels, a change in the insulator's conduction edge over the channel's valence edge was 0.68 eV off (root mean square), where 0.5 was allowed and predicting no change gives 0.70. A change of insulator was 0.69 eV off for electrons, against 0.64, and 0.87 for holes, against 0.92. Without silica, both were about twice as far off as predicting no change. Against internal photoemission, the conduction edges of insulators other than silica lay 0.5 eV too low on silicon, on average, and 0.5 eV too high on germanium. Barriers for holes were 0.7 eV too high on average, and Al₂O₃'s and HfO₂'s on silicon 0.9 to 2.3 eV too high. Nine of the alloy channels weren't compared, SiGe among them. The channel's gap, which the barrier for electrons subtracts, is unchecked, as are the density, the permittivity and the bonds.", "properties": {}}, "known_limit": "Where our DFT code holds a lanthanide's 4f shell in the core, it uses pslibrary's PAW files with an added f projector. That projector was set by agreement with VASP, so a repeat in VASP isn't wholly independent.", "caveats": ["The potential feels no long-range field, and it sets where the ions near the interface end up, and so the interface's dipole. Melting eight pairs again in r²SCAN moved their mean barriers by up to 0.7 eV, and the standard errors leave that out.", "A stack has a gap if r²SCAN gives it over 0.3 eV at its one k-point. The others are averaged in, and the mean is unsound if they are the majority.", "The learned potential treated Ho as Y. DFT has Ho with its 4f shell in the core, so the edges leave out any 4f levels.", "By our own rule, a cell is partly crystallised if its cations' strongest Bragg peak is over half a perfect crystal's. Glassy ones have 0.15 to 0.4 of it, and some lie between.", "The hybrid's gaps of these glasses can miss those of real films by about 2 eV either way. Silica's is 9.9 eV against a measured 8.9 (Afanas'ev and Stesmans, 2000)."], "against_photoemission": "This very pair wasn't compared. In the check's TiO₂ on Si, the barrier for holes is 1.13 eV above one group's measured value. This design may miss by another amount.", "this_stack": {"electron_barrier_ev": null, "hole_barrier_ev": null, "r2scan_gap_at_one_k_point_ev": 0.148}, "mean_of_all_stacks": {"electron_barrier_ev": null, "hole_barrier_ev": null, "percent_with_a_gap": 20.0}, "partly_crystallised": false, "strongest_bragg_peak_of_the_cations": 0.245, "mean_atom_of_the_channel_faces": {"bonds_to_insulator_anions": 2.0, "bonds_to_insulator_cations": 0.0, "bonds_along_the_face": 0.0, "share_with_under_four_bonds": 0.0}, "largest_force_left_ev_angstrom": 0.085, "quench_ps": 14.1, "structure_from_learned_potential": {"lattice_angstrom": [[10.88, 0.0, 0.0], [0.0, 10.88, 0.0], [0.0, 0.0, 30.701]], "sites_fractional": [["Si", 0.9829, 0.9757, 0.4413], ["Si", 0.2646, 0.2775, 0.4447], ["Si", 0.0238, 0.5006, 0.4432], ["Si", 0.209, 0.7267, 0.4417], ["Si", 0.5208, 0.0173, 0.4454], ["Si", 0.716, 0.2386, 0.4435], ["Si", 0.4733, 0.4843, 0.4452], ["Si", 0.7708, 0.7724, 0.4501], ["Si", 0.1299, 0.374, 0.3951], ["Si", 0.3695, 0.1216, 0.403], ["Si", 0.1141, 0.868, 0.3944], ["Si", 0.3699, 0.6288, 0.4012], ["Si", 0.6143, 0.3788, 0.3984], ["Si", 0.8729, 0.1303, 0.4029], ["Si", 0.6285, 0.8735, 0.4015], ["Si", 0.8704, 0.6188, 0.4045], ["Si", 0.9981, 0.2477, 0.3552], ["Si", 0.2483, 0.9985, 0.3557], ["Si", 0.9896, 0.7396, 0.3539], ["Si", 0.253, 0.5037, 0.3535], ["Si", 0.4935, 0.2461, 0.3553], ["Si", 0.7509, 0.0015, 0.3562], ["Si", 0.5001, 0.751, 0.3567], ["Si", 0.7482, 0.4999, 0.3563], ["Si", 0.125, 0.125, 0.3101], ["Si", 0.375, 0.375, 0.3101], ["Si", 0.125, 0.625, 0.3101], ["Si", 0.375, 0.875, 0.3101], ["Si", 0.625, 0.125, 0.3101], ["Si", 0.875, 0.375, 0.3101], ["Si", 0.625, 0.625, 0.3101], ["Si", 0.875, 0.875, 0.3101], ["Si", 0.0, 0.0, 0.2658], ["Si", 0.25, 0.25, 0.2658], ["Si", 0.0, 0.5, 0.2658], ["Si", 0.25, 0.75, 0.2658], ["Si", 0.5, 0.0, 0.2658], ["Si", 0.75, 0.25, 0.2658], ["Si", 0.5, 0.5, 0.2658], ["Si", 0.75, 0.75, 0.2658], ["Si", 0.125, 0.375, 0.2215], ["Si", 0.375, 0.125, 0.2215], ["Si", 0.125, 0.875, 0.2215], ["Si", 0.375, 0.625, 0.2215], ["Si", 0.625, 0.375, 0.2215], ["Si", 0.875, 0.125, 0.2215], ["Si", 0.625, 0.875, 0.2215], ["Si", 0.875, 0.625, 0.2215], ["Si", 0.0, 0.25, 0.1772], ["Si", 0.25, 0.0, 0.1772], ["Si", 0.0, 0.75, 0.1772], ["Si", 0.25, 0.5, 0.1772], ["Si", 0.5, 0.25, 0.1772], ["Si", 0.75, 0.0, 0.1772], ["Si", 0.5, 0.75, 0.1772], ["Si", 0.75, 0.5, 0.1772], ["Si", 0.125, 0.125, 0.1329], ["Si", 0.375, 0.375, 0.1329], ["Si", 0.125, 0.625, 0.1329], ["Si", 0.375, 0.875, 0.1329], ["Si", 0.625, 0.125, 0.1329], ["Si", 0.875, 0.375, 0.1329], ["Si", 0.625, 0.625, 0.1329], ["Si", 0.875, 0.875, 0.1329], ["Si", 0.9996, 1.0, 0.087], ["Si", 0.2505, 0.2488, 0.0872], ["Si", 0.0021, 0.4995, 0.0875], ["Si", 0.249, 0.7507, 0.0898], ["Si", 0.5002, 0.0002, 0.0893], ["Si", 0.7497, 0.2509, 0.089], ["Si", 0.5023, 0.4992, 0.0877], ["Si", 0.7514, 0.7497, 0.0866], ["Si", 0.125, 0.3708, 0.042], ["Si", 0.382, 0.1269, 0.0438], ["Si", 0.1286, 0.8739, 0.0438], ["Si", 0.3752, 0.628, 0.0464], ["Si", 0.6294, 0.3758, 0.0431], ["Si", 0.8719, 0.1269, 0.0437], ["Si", 0.6198, 0.8744, 0.0441], ["Si", 0.8827, 0.629, 0.0416], ["Si", 0.975, 0.2685, 0.9976], ["Si", 0.2757, 0.9803, 0.0021], ["Si", 0.0349, 0.7281, 0.9961], ["Si", 0.2387, 0.5182, 0.0023], ["Si", 0.5238, 0.2334, 0.9979], ["Si", 0.7228, 0.0215, 0.0018], ["Si", 0.4744, 0.7693, 0.9997], ["Si", 0.7768, 0.482, 0.0001], ["O", 0.4273, 0.8364, 0.875], ["O", 0.6245, 0.1258, 0.9847], ["Ho", 0.1263, 0.039, 0.7773], ["O", 0.8482, 0.2163, 0.7394], ["Ti", 0.1465, 0.9101, 0.522], ["Ti", 0.3952, 0.4049, 0.9145], ["O", 0.3504, 0.6796, 0.8069], ["O", 0.2932, 0.1643, 0.7985], ["O", 0.2666, 0.9233, 0.565], ["O", 0.1191, 0.6126, 0.4561], ["Ti", 0.9619, 0.4499, 0.6055], ["Ti", 0.9623, 0.2996, 0.7838], ["O", 0.802, 0.7952, 0.61], ["Ti", 0.0995, 0.0888, 0.9191], ["Ti", 0.9255, 0.8033, 0.8047], ["O", 0.8161, 0.4195, 0.6359], ["Ti", 0.1179, 0.3838, 0.6958], ["O", 0.7799, 0.9515, 0.9597], ["O", 0.3084, 0.9239, 0.7987], ["Ti", 0.6886, 0.4305, 0.8407], ["O", 0.7338, 0.1633, 0.6707], ["O", 0.9995, 0.4132, 0.4853], ["Ti", 0.9634, 0.7637, 0.5967], ["O", 0.4363, 0.5407, 0.7336], ["Ti", 0.2984, 0.1932, 0.6977], ["O", 0.8884, 0.0386, 0.6146], ["O", 0.3567, 0.4389, 0.5865], ["O", 0.6649, 0.4679, 0.5727], ["O", 0.7004, 0.4163, 0.703], ["Ti", 0.7399, 0.3301, 0.5484], ["Ti", 0.072, 0.3098, 0.5282], ["O", 0.162, 0.1823, 0.8762], ["O", 0.5876, 0.7927, 0.8051], ["O", 0.3437, 0.4106, 0.7993], ["O", 0.1387, 0.2439, 0.7276], ["O", 0.2092, 0.0454, 0.9612], ["O", 0.4132, 0.2596, 0.8722], ["Ti", 0.4079, 0.0505, 0.781], ["Ho", 0.7897, 0.5383, 0.7526], ["O", 0.2575, 0.4311, 0.8747], ["O", 0.0718, 0.1653, 0.5624], ["O", 0.1913, 0.9225, 0.8869], ["Ho", 0.4775, 0.956, 0.6805], ["O", 0.4523, 0.7645, 0.725], ["Ti", 0.5612, 0.2015, 0.8541], ["O", 0.8283, 0.3983, 0.8058], ["O", 0.1165, 0.4144, 0.5726], ["O", 0.6821, 0.8937, 0.6875], ["O", 0.0189, 0.2022, 0.953], ["O", 0.0717, 0.0138, 0.4824], ["O", 0.9881, 0.2786, 0.6521], ["O", 0.0131, 0.7758, 0.9463], ["O", 0.6146, 0.6315, 0.6435], ["O", 0.4766, 0.9679, 0.4919], ["O", 0.7177, 0.728, 0.4962], ["Ti", 0.7264, 0.7524, 0.6604], ["Ti", 0.2809, 0.8269, 0.8477], ["Ho", 0.0337, 0.6566, 0.7044], ["O", 0.9816, 0.155, 0.8047], ["O", 0.5128, 0.5102, 0.8953], ["O", 0.2056, 0.6608, 0.5767], ["Ti", 0.7238, 0.0805, 0.6189], ["O", 0.2508, 0.3308, 0.6577], ["Ho", 0.5964, 0.6422, 0.5411], ["O", 0.6772, 0.2981, 0.8787], ["O", 0.827, 0.6681, 0.6958], ["O", 0.6964, 0.0173, 0.8731], ["O", 0.8761, 0.3767, 0.9848], ["O", 0.187, 0.523, 0.7257], ["O", 0.623, 0.1257, 0.4551], ["Ti", 0.629, 0.6241, 0.9166], ["O", 0.9033, 0.34, 0.5598], ["O", 0.2018, 0.7613, 0.7157], ["Ti", 0.3169, 0.7746, 0.599], ["O", 0.8924, 0.7928, 0.8651], ["O", 0.2904, 0.0286, 0.7214], ["O", 0.5379, 0.3515, 0.6379], ["O", 0.32, 0.8685, 0.6488], ["O", 0.5734, 0.2939, 0.8047], ["Ho", 0.4546, 0.0063, 0.5585], ["O", 0.9576, 0.6553, 0.7748], ["Ti", 0.0241, 0.1362, 0.6178], ["O", 0.1579, 0.7014, 0.863], ["Ti", 0.0518, 0.8202, 0.8902], ["O", 0.3971, 0.1399, 0.653], ["O", 0.4154, 0.2694, 0.7293], ["O", 0.7223, 0.5489, 0.957], ["Ti", 0.4923, 0.6775, 0.7768], ["O", 0.7401, 0.3073, 0.4903], ["O", 0.3752, 0.374, 0.4557], ["Ho", 0.743, 0.036, 0.7362], ["O", 0.0169, 0.8428, 0.5491], ["O", 0.9358, 0.6009, 0.5852], ["O", 0.4198, 0.1988, 0.5672], ["O", 0.9686, 0.9856, 0.9016], ["O", 0.4711, 0.2951, 0.9543], ["O", 0.6972, 0.1874, 0.5748], ["Ti", 0.1572, 0.9156, 0.6815], ["O", 0.1433, 0.0588, 0.6473], ["Ti", 0.3282, 0.6521, 0.7042], ["Ti", 0.6511, 0.4666, 0.6409], ["O", 0.0429, 0.948, 0.7203], ["O", 0.8224, 0.9028, 0.7784], ["O", 0.5852, 0.9877, 0.6146], ["O", 0.4632, 0.7724, 0.5735], ["O", 0.0553, 0.7964, 0.6463], ["O", 0.5266, 0.7009, 0.9572], ["O", 0.0774, 0.5117, 0.6487], ["O", 0.374, 0.8754, 0.9854], ["O", 0.3249, 0.6254, 0.6462], ["Ti", 0.3982, 0.2865, 0.6138], ["O", 0.878, 0.8775, 0.4581], ["O", 0.6056, 0.5311, 0.7891], ["O", 0.9519, 0.423, 0.7234], ["O", 0.5195, 0.544, 0.4898], ["O", 0.5416, 0.0407, 0.7424], ["O", 0.0689, 0.877, 0.8143], ["Ti", 0.469, 0.394, 0.7652], ["O", 0.1939, 0.258, 0.4911], ["O", 0.2266, 0.8039, 0.4869], ["O", 0.7318, 0.5628, 0.8687], ["O", 0.5088, 0.0436, 0.8302], ["O", 0.103, 0.3678, 0.8103], ["O", 0.3085, 0.4748, 0.9588], ["Ho", 0.1931, 0.5488, 0.8142], ["Ti", 0.7997, 0.9216, 0.9023], ["Ti", 0.8309, 0.3049, 0.6896], ["O", 0.1331, 0.6173, 0.9887], ["Ti", 0.2294, 0.5187, 0.6064], ["O", 0.6705, 0.7944, 0.8951], ["Ti", 0.2467, 0.2866, 0.8416], ["Ti", 0.5751, 0.8845, 0.8543]]}, "structure_after_r2scan": {"lattice_angstrom": [[10.88, 0.0, 0.0], [0.0, 10.88, 0.0], [0.0, 0.0, 30.701]], "sites_fractional": [["Si", 0.9856, 0.9759, 0.4397], ["Si", 0.2692, 0.2807, 0.4415], ["Si", 0.0267, 0.5048, 0.4407], ["Si", 0.211, 0.7276, 0.4391], ["Si", 0.5243, 0.0205, 0.4442], ["Si", 0.7182, 0.2387, 0.4414], ["Si", 0.4756, 0.4858, 0.4431], ["Si", 0.7745, 0.7749, 0.4482], ["Si", 0.1316, 0.3763, 0.3937], ["Si", 0.3721, 0.1223, 0.4025], ["Si", 0.1161, 0.8694, 0.3931], ["Si", 0.3729, 0.6314, 0.4005], ["Si", 0.616, 0.3794, 0.3974], ["Si", 0.8762, 0.132, 0.4026], ["Si", 0.6308, 0.8759, 0.4013], ["Si", 0.871, 0.6199, 0.4042], ["Si", 0.9996, 0.249, 0.3545], ["Si", 0.2501, 1.0, 0.3549], ["Si", 0.9902, 0.7399, 0.3534], ["Si", 0.2553, 0.5062, 0.3528], ["Si", 0.4946, 0.2468, 0.3546], ["Si", 0.7528, 0.0027, 0.3557], ["Si", 0.5024, 0.7532, 0.356], ["Si", 0.7495, 0.5007, 0.3556], ["Si", 0.125, 0.125, 0.3101], ["Si", 0.375, 0.375, 0.3101], ["Si", 0.125, 0.625, 0.3101], ["Si", 0.375, 0.875, 0.3101], ["Si", 0.625, 0.125, 0.3101], ["Si", 0.875, 0.375, 0.3101], ["Si", 0.625, 0.625, 0.3101], ["Si", 0.875, 0.875, 0.3101], ["Si", 0.0, 0.0, 0.2658], ["Si", 0.25, 0.25, 0.2658], ["Si", 0.0, 0.5, 0.2658], ["Si", 0.25, 0.75, 0.2658], ["Si", 0.5, 0.0, 0.2658], ["Si", 0.75, 0.25, 0.2658], ["Si", 0.5, 0.5, 0.2658], ["Si", 0.75, 0.75, 0.2658], ["Si", 0.125, 0.375, 0.2215], ["Si", 0.375, 0.125, 0.2215], ["Si", 0.125, 0.875, 0.2215], ["Si", 0.375, 0.625, 0.2215], ["Si", 0.625, 0.375, 0.2215], ["Si", 0.875, 0.125, 0.2215], ["Si", 0.625, 0.875, 0.2215], ["Si", 0.875, 0.625, 0.2215], ["Si", 0.0, 0.25, 0.1772], ["Si", 0.25, 0.0, 0.1772], ["Si", 0.0, 0.75, 0.1772], ["Si", 0.25, 0.5, 0.1772], ["Si", 0.5, 0.25, 0.1772], ["Si", 0.75, 0.0, 0.1772], ["Si", 0.5, 0.75, 0.1772], ["Si", 0.75, 0.5, 0.1772], ["Si", 0.125, 0.125, 0.1329], ["Si", 0.375, 0.375, 0.1329], ["Si", 0.125, 0.625, 0.1329], ["Si", 0.375, 0.875, 0.1329], ["Si", 0.625, 0.125, 0.1329], ["Si", 0.875, 0.375, 0.1329], ["Si", 0.625, 0.625, 0.1329], ["Si", 0.875, 0.875, 0.1329], ["Si", 0.0002, 0.9991, 0.0872], ["Si", 0.251, 0.2481, 0.0876], ["Si", 0.0013, 0.4994, 0.0879], ["Si", 0.2499, 0.7498, 0.0898], ["Si", 0.5, 0.0003, 0.0895], ["Si", 0.7504, 0.2499, 0.0888], ["Si", 0.503, 0.4983, 0.0879], ["Si", 0.7518, 0.7489, 0.0871], ["Si", 0.1236, 0.3693, 0.0431], ["Si", 0.3807, 0.126, 0.0436], ["Si", 0.128, 0.8731, 0.0437], ["Si", 0.3768, 0.6268, 0.0461], ["Si", 0.6288, 0.3742, 0.0427], ["Si", 0.8731, 0.1245, 0.0434], ["Si", 0.6208, 0.8737, 0.0449], ["Si", 0.8807, 0.6276, 0.0414], ["Si", 0.9757, 0.2675, 0.9985], ["Si", 0.2766, 0.9774, 0.0026], ["Si", 0.0352, 0.725, 0.9977], ["Si", 0.2359, 0.5166, 0.0046], ["Si", 0.5259, 0.2287, 0.9987], ["Si", 0.7235, 0.0188, 0.0025], ["Si", 0.4764, 0.7704, 0.0008], ["Si", 0.7774, 0.4783, 0.0004], ["O", 0.4332, 0.8403, 0.8746], ["O", 0.6255, 0.1217, 0.9841], ["Ho", 0.1397, 0.0346, 0.7732], ["O", 0.8605, 0.2171, 0.7355], ["Ti", 0.1528, 0.91, 0.5194], ["Ti", 0.393, 0.4002, 0.9177], ["O", 0.3563, 0.682, 0.8063], ["O", 0.3014, 0.1664, 0.7962], ["O", 0.2737, 0.9243, 0.563], ["O", 0.1213, 0.6153, 0.4553], ["Ti", 0.9692, 0.452, 0.6015], ["Ti", 0.9825, 0.2983, 0.7782], ["O", 0.8011, 0.7967, 0.6074], ["Ti", 0.102, 0.0901, 0.9198], ["Ti", 0.9346, 0.8069, 0.8021], ["O", 0.8234, 0.4216, 0.6321], ["Ti", 0.1242, 0.3849, 0.6915], ["O", 0.7803, 0.9467, 0.96], ["O", 0.3186, 0.9272, 0.7978], ["Ti", 0.7054, 0.4225, 0.8359], ["O", 0.7419, 0.1655, 0.6673], ["O", 0.0024, 0.4178, 0.4837], ["Ti", 0.9618, 0.7667, 0.5938], ["O", 0.4381, 0.5467, 0.7334], ["Ti", 0.3103, 0.1987, 0.6988], ["O", 0.8903, 0.0412, 0.6093], ["O", 0.3665, 0.4388, 0.5861], ["O", 0.6723, 0.4759, 0.5702], ["O", 0.7104, 0.4161, 0.6993], ["Ti", 0.745, 0.3356, 0.5451], ["Ti", 0.0771, 0.3128, 0.5238], ["O", 0.1674, 0.1803, 0.8751], ["O", 0.5941, 0.7948, 0.8039], ["O", 0.3575, 0.4154, 0.8015], ["O", 0.1427, 0.2489, 0.7266], ["O", 0.2114, 0.0417, 0.9605], ["O", 0.4178, 0.2614, 0.8715], ["Ti", 0.4188, 0.0524, 0.7807], ["Ho", 0.7978, 0.538, 0.7484], ["O", 0.2564, 0.4263, 0.876], ["O", 0.0763, 0.1674, 0.5592], ["O", 0.1947, 0.9246, 0.8851], ["Ho", 0.4825, 0.9597, 0.6796], ["O", 0.4542, 0.7698, 0.7239], ["Ti", 0.5657, 0.2055, 0.8544], ["O", 0.8458, 0.4, 0.8009], ["O", 0.1236, 0.4182, 0.5688], ["O", 0.6851, 0.8941, 0.6868], ["O", 0.0227, 0.2035, 0.9531], ["O", 0.076, 0.0134, 0.4811], ["O", 0.996, 0.2802, 0.6482], ["O", 0.0106, 0.7727, 0.947], ["O", 0.6166, 0.6318, 0.6438], ["O", 0.4789, 0.9693, 0.4907], ["O", 0.7223, 0.7317, 0.495], ["Ti", 0.7284, 0.7537, 0.6583], ["Ti", 0.2858, 0.831, 0.8476], ["Ho", 0.0386, 0.6532, 0.7016], ["O", 0.9996, 0.1559, 0.8005], ["O", 0.5014, 0.5149, 0.9014], ["O", 0.2226, 0.662, 0.5713], ["Ti", 0.7273, 0.0861, 0.6149], ["O", 0.2573, 0.3263, 0.656], ["Ho", 0.5999, 0.6457, 0.5371], ["O", 0.689, 0.2963, 0.8765], ["O", 0.8337, 0.6683, 0.6916], ["O", 0.7065, 0.0102, 0.8727], ["O", 0.8773, 0.3746, 0.9843], ["O", 0.1954, 0.5235, 0.7189], ["O", 0.6256, 0.1285, 0.4563], ["Ti", 0.6278, 0.62, 0.9177], ["O", 0.9083, 0.3404, 0.5572], ["O", 0.2028, 0.7626, 0.7126], ["Ti", 0.3252, 0.7787, 0.5963], ["O", 0.9052, 0.7926, 0.8631], ["O", 0.3009, 0.0346, 0.7206], ["O", 0.5499, 0.3479, 0.6344], ["O", 0.3266, 0.8719, 0.6472], ["O", 0.5819, 0.2996, 0.8048], ["Ho", 0.46, 0.004, 0.5566], ["O", 0.955, 0.6615, 0.77], ["Ti", 0.0274, 0.1376, 0.6133], ["O", 0.1674, 0.7039, 0.8649], ["Ti", 0.0568, 0.8183, 0.8924], ["O", 0.4085, 0.1437, 0.6547], ["O", 0.4266, 0.2791, 0.7289], ["O", 0.7242, 0.5421, 0.9559], ["Ti", 0.4959, 0.6825, 0.7746], ["O", 0.7463, 0.3128, 0.4876], ["O", 0.3768, 0.3774, 0.4553], ["Ho", 0.751, 0.0383, 0.7329], ["O", 0.0221, 0.8441, 0.5476], ["O", 0.9424, 0.6039, 0.5816], ["O", 0.4146, 0.193, 0.5677], ["O", 0.9745, 0.9829, 0.9029], ["O", 0.4737, 0.2877, 0.9539], ["O", 0.6968, 0.1937, 0.5712], ["Ti", 0.1574, 0.9139, 0.6755], ["O", 0.1465, 0.0534, 0.6409], ["Ti", 0.3296, 0.654, 0.7021], ["Ti", 0.6577, 0.4684, 0.6367], ["O", 0.0518, 0.9574, 0.7158], ["O", 0.8355, 0.9125, 0.7765], ["O", 0.5901, 0.9922, 0.6137], ["O", 0.473, 0.779, 0.5724], ["O", 0.0565, 0.7943, 0.6434], ["O", 0.5362, 0.7064, 0.9582], ["O", 0.0857, 0.5132, 0.6443], ["O", 0.3752, 0.874, 0.9849], ["O", 0.3269, 0.6281, 0.6441], ["Ti", 0.4038, 0.2853, 0.6131], ["O", 0.8819, 0.8792, 0.4579], ["O", 0.616, 0.5313, 0.7845], ["O", 0.9606, 0.4291, 0.7183], ["O", 0.524, 0.5446, 0.4879], ["O", 0.5513, 0.0433, 0.7413], ["O", 0.0825, 0.8723, 0.8085], ["Ti", 0.4785, 0.4026, 0.7655], ["O", 0.1971, 0.2574, 0.4882], ["O", 0.2325, 0.8042, 0.485], ["O", 0.7208, 0.5552, 0.8664], ["O", 0.5198, 0.0478, 0.8297], ["O", 0.1166, 0.3703, 0.8081], ["O", 0.3031, 0.4646, 0.9613], ["Ho", 0.21, 0.5461, 0.822], ["Ti", 0.8049, 0.9146, 0.9033], ["Ti", 0.8386, 0.306, 0.6857], ["O", 0.1345, 0.6165, 0.9879], ["Ti", 0.2365, 0.5219, 0.602], ["O", 0.6773, 0.7889, 0.8934], ["Ti", 0.2508, 0.2826, 0.8408], ["Ti", 0.5834, 0.8826, 0.8542]]}, "definitions": "The barrier for holes is the channel's valence edge less the insulator's, and that for electrons is the insulator's conduction edge less the channel's. By our own rule, the glass's valence edge passes over one filled level for every 20 anions, which in oxides usually puts it 0.2 to 0.7 eV under the highest, and with nitrogen can put it further. Its conduction edge passes over up to as many empty levels that are spread over fewer than ten atoms.", "notes_on_the_results": {"why_null": "Most of this design's stacks have no gap, so charge can cross their interfaces and pin the line-up. The mean barriers are left null, as are those of each stack with no gap."}, "run_times": ["r²SCAN and HSE06 on the channel's crystal in our DFT code (8 atoms): 26 s on 16 vCPUs (Intel Xeon).", "melt, quench and vibrations of the glass with PET-MAD, 6 runs (116 atoms): 2,146 to 2,711 s each on 4 vCPUs (AMD EPYC).", "r²SCAN relaxation of the glass in our DFT code, 6 runs (116 atoms): 405 to 907 s each on 16 vCPUs (AMD EPYC, Intel Xeon).", "levels of the glass in our DFT code, once with HSE06 and twice with dielectric-dependent PBE0, 6 runs (116 atoms): 540 to 1,099 s each on 16 vCPUs (AMD EPYC, Intel Xeon).", "melt and quench of the insulator on the channel with PET-MAD, 10 runs (220 atoms): 567 to 1,197 s each on 16 vCPUs (AMD EPYC, Intel Xeon).", "r²SCAN relaxation of the stack in our DFT code, 10 runs (220 atoms): 163 to 429 s each on 16 vCPUs (AMD EPYC, Intel Xeon)."]}